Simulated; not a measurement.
{"formula": "Mg2Pd2In", "space_group": "Fdd2", "property": "electric field gradients and quadrupole couplings", "method": {"name": "r²SCAN", "program": "our DFT code", "known_error": "In our tests on 74 crystals, 83 quadrupole couplings of various elements lay typically 10% from the measured ones, and within 25% four times in five, though small ones can be far off."}, "notes": ["The gradients are for atoms at rest. Vzz is the tensor's principal value of largest size. A coupling is the size of eQVzz/h, for the isotope's tabulated quadrupole moment Q (Stone, IAEA, INDC(NDS)-0833, 2021).", "Spin–orbit coupling is left out, which can move the gradients at and beside In. In our tests it moved some heavy elements' by next to nothing, and Bi's in Bi₂Se₃ by over half.", "The gradient at Pd is what is left of large parts that cancel. In our repeats of gradients over 0.3 × 10²¹ V/m² that passed our other checks, our DFT code's and VASP's sizes differed by over a quarter at 3 of 36 sites of Pd and 12 of 55 of Pt."], "caution": "Some of these results are doubtful; see the notes after them.", "values": {"sites": {"Mg": {"Vzz_1e21_V_per_m2": 0.83, "asymmetry": 0.36, "isotope": "25Mg", "quadrupole_coupling_size_MHz": 3.99, "highest_NQR_line_MHz": 1.17}, "Pd": {"Vzz_1e21_V_per_m2": -9.65, "asymmetry": 0.24, "isotope": "105Pd", "quadrupole_coupling_size_MHz": 154, "highest_NQR_line_MHz": 45.7}, "In": {"Vzz_1e21_V_per_m2": -9.51, "asymmetry": 0.84, "Vzz_axis": "at 66° to its shortest bond (to Pd)", "isotope": "115In", "quadrupole_coupling_size_MHz": 178, "highest_NQR_line_MHz": 27.8}}}, "structure": {"cell": {"a": 9.899, "b": 13.768, "c": 5.261}, "sites": [["Mg", "16b", 0.0584, 0.2033, 0], ["Pd", "16b", 0.0628, 0.1142, 0.5462], ["In", "8a", 0, 0, 0.1513]], "relaxed_in": "r²SCAN", "starting_structure": "a guess, made by putting other elements into a known structure and scaling its cell"}, "ground_state": {"method": "r²SCAN", "program": "our DFT code", "energy_above_hull_meV_per_atom": 95, "magnetic_order": "none"}, "notes_on_the_results": {"notes": ["By Löwdin's projections, In's p orbital along the axis of Vzz holds 1.02 electrons, and the two across it 0.97 each on average. These counts move charge from anions to cations, so they compare only between sites with like neighbours, and to about 0.03 electron. In our tests an imbalance of under 0.2 electron followed the gradient poorly.", "At Mg and Pd, a coarser mesh of k-points may change the gradient by up to a quarter, or by 0.04 × 10²¹ V/m² where it is small.", "Where the asymmetry is near 1, Vzz's sign and axis say little.", "The remaining notes are on the crystal's structure and ground state.", "The crystal's relaxation moved far from the starting structure.", "Another structure of this formula, one built by analogy with a form of Ca₂Pd₂In, in space group R-3m, lies 66 meV per atom below the crystal."]}, "run_times": {"this_property": ["Our DFT code, r²SCAN single point with electric field gradients, 2 runs (10 atoms): 21 s (2,592 k-points) and 32 s (1,152 k-points) on 16 vCPUs.", "Our DFT code, r²SCAN single point (10 atoms, 500 k-points): 1.9 min on 4 vCPUs (Intel Xeon).", "Together these used 22 vCPU-minutes."]}}